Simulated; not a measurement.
{"film": "amorphous In–Ga–Zn oxide (In:Ga:Zn = 2:1:3)", "defect": "one H in an oxygen vacancy", "method": "Plane-wave PAW DFT in VASP 6.6.1, with the potentials In_d, Ga_d_GW, Zn, O and H, at 450 eV, in a periodic amorphous cell of about 72 metal atoms, made self-consistent at the one k-point (¼, ¼, ¼). Each run begins with a rough one in PBEsol, which in a charged cell gives a BRMIX warning, as it starts from neutral atoms. Every run is a single point at a structure that r²SCAN relaxed in our DFT code, in a cell that a learned potential had quenched. A defect's structure is a minimum from a search about one site. It needn't be the lowest there, nor its charge the stable one. The cell has one defect for about 100 O, and a uniform background cancels any charge. Its O are matched to the perfect film's by the least movement, which also names any vacant site, and a distance from the defect is from the nearest of that site and its H. r²SCAN and LAK are meta-GGAs, and HSE06 is a screened hybrid. A shift is a core electron's binding energy, as XPS sees it, less its element's mean in the perfect cell. An initial-state shift has no hole, and is that of the depth of r²SCAN's 1s level, for the metals too. A shift with the hole comes from the cost in total energy of taking an electron from one atom's O 1s, In 3d, Ga 2p or Zn 2p shell and out of the cell, while the valence electrons relax, without spin, and the atoms and the other core electrons are held. That cost less the 1s level's depth is set against its mean over eight O, or two atoms of that metal, drawn at random from the perfect cell, and the difference is added to the initial-state shift. A defect's cell is aligned with the perfect one on the levels of the half of the atoms that lie furthest from the defect. The atoms described are any hydroxyl's O, the nearest metal to any H on metal and, where electrons are trapped, the nearby metal or pair of metals whose spheres gain most s electrons in r²SCAN. Beside an H, those must also match the metals that hold the electrons in our DFT code. If that leaves no O or no metal, the most changed one is added, which is that within 4 Å whose 1s level the defect moves most, up or down. In, Ga and Zn count as bonded to O within 2.65, 2.35 and 2.5 Å, and to H within 2.45, 2.2 and 2.25, and H to O within 1.3. Sites with no such form, which can be most of them, give no value. Two sites that lead to one form count once, and a quantity is over those that have it in all its methods.", "film's_making": "The film is modelled by 7 cubic, periodic and stoichiometric cells of 162 atoms, with no surface and no hydrogen of their own. A learned potential cooled each from a melt, at 10 K/ps from 1,900 to 700 K, at no pressure. 3 more of this film's cells were dropped for beginning to crystallise. r²SCAN relaxed the cells to zero pressure, though a cube keeps a shear stress of about 1 GPa, and aged them: it put a vacancy (neutral, and +2) or a proton at each O, or a hydride beside each metal atom, relaxed, undid that and relaxed again, and kept any form that was over 0.04 eV lower with no O–O or metal–metal bond. A wider search can still find lower ones. A sputtered or ALD film isn't made so, and its structure may differ.", "known_errors": "An initial-state shift can have the wrong sign beside a defect: in our first 450 or so defects, r²SCAN's hole added 0.4 to 1.0 eV at a hydroxyl, and took 0.3 to 1.0 eV from a metal with trapped electrons, 0.2 ± 0.1 from a hydride's metal and 0.1 ± 0.2 from an O beside a vacancy. Beside a charged defect that was alone, with no free carriers, the shifts would be roughly 0.2 eV higher for each positive charge and lower for each negative one, which can be 100% of them, and that isn't added. The few drawn atoms leave the zero of the shifts with a hole unsure by about 0.04 eV, or 8% of a shift of 0.5 eV. In five defects' cells, a cutoff of 600 eV or four k-points moved r²SCAN's shifts by at most 0.01 eV, or 2% of their mean size. Between gases, such shifts were within about 5% of those of PySCF with all electrons, though each metal had only two or three gases. No larger cell was tried, and no second code has repeated a film.", "lab_check": "Against hydroxyls' measured O 1s shifts in eight crystalline hydroxides and oxyhydroxides, r²SCAN's were 14% (0.16 eV) off on average, mostly too small, which passes our bar of 25%. LAK's and HSE06's were 12% off. In amorphous InGaZnO₄, ZnGa₂O₄ and ZnAl₂O₄, seven separations of O 1s from a metal's line, less the same in that metal's own oxide, were 92% (0.23 eV) off in r²SCAN, which misses that bar, though the sources themselves scatter by 0.1 to 0.3 eV. The shifts of metal–metal bonds in GaSe and InSe had the right sign and were 33% too small, but are too few for a test. No shift at a vacancy or a hydride was checked.", "summary_of": "XPS shifts", "density_g/cm³": 6.06, "cells": 7, "the Ga 2p shift of a metal with a share of the trapped electrons at charge −1 (with two electrons trapped on metals), with the hole, in eV": {"values": 6, "how_many_of_those_are_of_a_form_that": {"leaves a lasting rearrangement of the film": 1, "lies over another that a wider search found at its site": 5, "is of a sort that in HSE06 is almost never as stable as charge +1, except in Ga-rich films with no In": 6, "is shallow in r²SCAN, and may ionise in a larger cell": 4}, "mean": {"r²SCAN": -0.6, "LAK": -0.66, "HSE06": -0.66}, "standard_deviation": {"r²SCAN": 0.26, "LAK": 0.27, "HSE06": 0.3}, "least": {"r²SCAN": -0.89, "LAK": -0.99, "HSE06": -1.02}, "most": {"r²SCAN": -0.23, "LAK": -0.29, "HSE06": -0.24}}, "the Ga 2p shift of the nearest metal to an H on metal at charge +1, with the hole, in eV": {"values": 4, "mean": {"r²SCAN": 0.22, "LAK": 0.23, "HSE06": 0.23}, "standard_deviation": {"r²SCAN": 0.11, "LAK": 0.11, "HSE06": 0.13}, "least": {"r²SCAN": 0.08, "LAK": 0.07, "HSE06": 0.07}, "most": {"r²SCAN": 0.34, "LAK": 0.34, "HSE06": 0.37}}, "the Ga 2p shift of the nearest metal to an H on metal at charge −1 (with two electrons trapped on metals), with the hole, in eV": {"values": 4, "how_many_of_those_are_of_a_form_that": {"is shallow in r²SCAN, and may ionise in a larger cell": 3, "lies over another that a wider search found at its site": 2, "is of a sort that in HSE06 is almost never as stable as charge +1, except in Ga-rich films with no In": 4, "leaves a lasting rearrangement of the film": 2, "relaxes to another structure in HSE06": 1}, "mean": {"r²SCAN": -0.04, "LAK": -0.05, "HSE06": -0.06}, "standard_deviation": {"r²SCAN": 0.2, "LAK": 0.2, "HSE06": 0.22}, "least": {"r²SCAN": -0.22, "LAK": -0.24, "HSE06": -0.26}, "most": {"r²SCAN": 0.14, "LAK": 0.13, "HSE06": 0.14}}, "the In 3d shift of a metal with a share of the trapped electrons at charge −1 (with two electrons trapped on metals), with the hole, in eV": {"values": 27, "how_many_of_those_are_of_a_form_that": {"leaves a lasting rearrangement of the film": 9, "lies over another that a wider search found at its site": 8, "is of a sort that in HSE06 is almost never as stable as charge +1, except in Ga-rich films with no In": 27, "is shallow in r²SCAN, and may ionise in a larger cell": 19, "relaxes to another structure in HSE06": 5}, "mean": {"r²SCAN": -0.4, "LAK": -0.42, "HSE06": -0.46}, "standard_deviation": {"r²SCAN": 0.27, "LAK": 0.28, "HSE06": 0.31}, "least": {"r²SCAN": -1.12, "LAK": -1.15, "HSE06": -1.33}, "most": {"r²SCAN": 0.09, "LAK": 0.08, "HSE06": 0.09}, "mean_by_the_atom's_neighbours,_or_for_a_hydroxyl's_H_by_its_O's": {"3 O (4 values)": {"r²SCAN": -0.33, "LAK": -0.35, "HSE06": -0.38}, "4 O (16 values)": {"r²SCAN": -0.39, "LAK": -0.41, "HSE06": -0.45}, "5 O (4 values)": {"r²SCAN": -0.64, "LAK": -0.67, "HSE06": -0.72}}}, "the In 3d shift of the nearest metal to an H on metal at charge +1, with the hole, in eV": {"values": 7, "how_many_of_those_are_of_a_form_that": {"leaves a lasting rearrangement of the film": 1}, "mean": {"r²SCAN": 0.18, "LAK": 0.19, "HSE06": 0.19}, "standard_deviation": {"r²SCAN": 0.26, "LAK": 0.26, "HSE06": 0.27}, "least": {"r²SCAN": -0.24, "LAK": -0.24, "HSE06": -0.25}, "most": {"r²SCAN": 0.55, "LAK": 0.55, "HSE06": 0.58}, "mean_by_the_atom's_neighbours,_or_for_a_hydroxyl's_H_by_its_O's": {"4 O and 1 H (4 values)": {"r²SCAN": 0.29, "LAK": 0.29, "HSE06": 0.3}, "5 O and 1 H (3 values)": {"r²SCAN": 0.04, "LAK": 0.05, "HSE06": 0.05}}}, "the In 3d shift of the nearest metal to an H on metal at charge −1 (with two electrons trapped on metals), with the hole, in eV": {"values": 8, "how_many_of_those_are_of_a_form_that": {"is shallow in r²SCAN, and may ionise in a larger cell": 6, "is of a sort that in HSE06 is almost never as stable as charge +1, except in Ga-rich films with no In": 8, "relaxes to another structure in HSE06": 1, "leaves a lasting rearrangement of the film": 2, "lies over another that a wider search found at its site": 4}, "mean": {"r²SCAN": -0.15, "LAK": -0.16, "HSE06": -0.17}, "standard_deviation": {"r²SCAN": 0.39, "LAK": 0.4, "HSE06": 0.41}, "least": {"r²SCAN": -0.91, "LAK": -0.93, "HSE06": -0.96}, "most": {"r²SCAN": 0.4, "LAK": 0.39, "HSE06": 0.4}, "mean_by_the_atom's_neighbours,_or_for_a_hydroxyl's_H_by_its_O's": {"4 O and 1 H (3 values)": {"r²SCAN": -0.03, "LAK": -0.05, "HSE06": -0.05}, "5 O and 1 H (5 values)": {"r²SCAN": -0.22, "LAK": -0.22, "HSE06": -0.24}}}, "the O 1s shift of the most changed O within 4 Å at charge +1, with the hole, in eV": {"values": 21, "how_many_of_those_are_of_a_form_that": {"leaves a lasting rearrangement of the film": 2}, "mean": {"r²SCAN": 0.1, "LAK": 0.1, "HSE06": 0.11}, "standard_deviation": {"r²SCAN": 0.39, "LAK": 0.39, "HSE06": 0.4}, "least": {"r²SCAN": -0.75, "LAK": -0.77, "HSE06": -0.8}, "most": {"r²SCAN": 0.72, "LAK": 0.75, "HSE06": 0.77}}, "the O 1s shift of the most changed O within 4 Å at charge −1 (with two electrons trapped on metals), with the hole, in eV": {"values": 25, "how_many_of_those_are_of_a_form_that": {"leaves a lasting rearrangement of the film": 7, "lies over another that a wider search found at its site": 11, "is of a sort that in HSE06 is almost never as stable as charge +1, except in Ga-rich films with no In": 25, "is shallow in r²SCAN, and may ionise in a larger cell": 19, "relaxes to another structure in HSE06": 3}, "mean": {"r²SCAN": -0.33, "LAK": -0.34, "HSE06": -0.35}, "standard_deviation": {"r²SCAN": 0.42, "LAK": 0.43, "HSE06": 0.44}, "least": {"r²SCAN": -1.12, "LAK": -1.14, "HSE06": -1.18}, "most": {"r²SCAN": 0.36, "LAK": 0.35, "HSE06": 0.38}, "mean_by_the_atom's_neighbours,_or_for_a_hydroxyl's_H_by_its_O's": {"InGaZn2 (3 values)": {"r²SCAN": 0.2, "LAK": 0.19, "HSE06": 0.19}, "InZn2 (5 values)": {"r²SCAN": -0.68, "LAK": -0.69, "HSE06": -0.73}}}, "the Zn 2p shift of a metal with a share of the trapped electrons at charge −1 (with two electrons trapped on metals), with the hole, in eV": {"values": 9, "how_many_of_those_are_of_a_form_that": {"is shallow in r²SCAN, and may ionise in a larger cell": 8, "lies over another that a wider search found at its site": 6, "is of a sort that in HSE06 is almost never as stable as charge +1, except in Ga-rich films with no In": 9, "relaxes to another structure in HSE06": 1, "leaves a lasting rearrangement of the film": 2}, "mean": {"r²SCAN": 0.04, "LAK": -0.04, "HSE06": -0.03}, "standard_deviation": {"r²SCAN": 0.3, "LAK": 0.32, "HSE06": 0.33}, "least": {"r²SCAN": -0.4, "LAK": -0.52, "HSE06": -0.53}, "most": {"r²SCAN": 0.56, "LAK": 0.51, "HSE06": 0.52}}, "the Zn 2p shift of the nearest metal to an H on metal at charge +1, with the hole, in eV": {"values": 10, "how_many_of_those_are_of_a_form_that": {"leaves a lasting rearrangement of the film": 1}, "mean": {"r²SCAN": 0.32, "LAK": 0.29, "HSE06": 0.32}, "standard_deviation": {"r²SCAN": 0.25, "LAK": 0.26, "HSE06": 0.26}, "least": {"r²SCAN": -0.21, "LAK": -0.28, "HSE06": -0.21}, "most": {"r²SCAN": 0.59, "LAK": 0.6, "HSE06": 0.61}}, "the Zn 2p shift of the nearest metal to an H on metal at charge −1 (with two electrons trapped on metals), with the hole, in eV": {"values": 12, "how_many_of_those_are_of_a_form_that": {"leaves a lasting rearrangement of the film": 3, "lies over another that a wider search found at its site": 5, "is of a sort that in HSE06 is almost never as stable as charge +1, except in Ga-rich films with no In": 12, "is shallow in r²SCAN, and may ionise in a larger cell": 9, "relaxes to another structure in HSE06": 1}, "mean": {"r²SCAN": 0.17, "LAK": 0.13, "HSE06": 0.14}, "standard_deviation": {"r²SCAN": 0.29, "LAK": 0.31, "HSE06": 0.31}, "least": {"r²SCAN": -0.34, "LAK": -0.44, "HSE06": -0.4}, "most": {"r²SCAN": 0.6, "LAK": 0.61, "HSE06": 0.62}, "mean_by_the_atom's_neighbours,_or_for_a_hydroxyl's_H_by_its_O's": {"3 O and 1 H (9 values)": {"r²SCAN": 0.23, "LAK": 0.19, "HSE06": 0.21}, "4 O and 1 H (3 values)": {"r²SCAN": -0.03, "LAK": -0.07, "HSE06": -0.08}}}, "the change from the perfect film in the mean initial-state shift of the O within 4 Å of the defect at charge +1, in eV": {"values": 21, "how_many_of_those_are_of_a_form_that": {"leaves a lasting rearrangement of the film": 2}, "mean": {"r²SCAN": 0.12}, "standard_deviation": {"r²SCAN": 0.08}, "least": {"r²SCAN": -0.03}, "most": {"r²SCAN": 0.24}}, "the change from the perfect film in the mean initial-state shift of the O within 4 Å of the defect at charge −1 (with two electrons trapped on metals), in eV": {"values": 25, "how_many_of_those_are_of_a_form_that": {"leaves a lasting rearrangement of the film": 7, "lies over another that a wider search found at its site": 11, "is of a sort that in HSE06 is almost never as stable as charge +1, except in Ga-rich films with no In": 25, "is shallow in r²SCAN, and may ionise in a larger cell": 19, "relaxes to another structure in HSE06": 3}, "mean": {"r²SCAN": -0.05}, "standard_deviation": {"r²SCAN": 0.07}, "least": {"r²SCAN": -0.15}, "most": {"r²SCAN": 0.12}}, "the change from the perfect film in the number of the cell's O with an initial-state shift of over +0.8 eV at charge +1": {"values": 21, "how_many_of_those_are_of_a_form_that": {"leaves a lasting rearrangement of the film": 2}, "mean": {"r²SCAN": 0.52}, "standard_deviation": {"r²SCAN": 1.03}, "least": {"r²SCAN": -1.0}, "most": {"r²SCAN": 3.0}}, "the change from the perfect film in the number of the cell's O with an initial-state shift of over +0.8 eV at charge −1 (with two electrons trapped on metals)": {"values": 25, "how_many_of_those_are_of_a_form_that": {"leaves a lasting rearrangement of the film": 7, "lies over another that a wider search found at its site": 11, "is of a sort that in HSE06 is almost never as stable as charge +1, except in Ga-rich films with no In": 25, "is shallow in r²SCAN, and may ionise in a larger cell": 19, "relaxes to another structure in HSE06": 3}, "mean": {"r²SCAN": 0.04}, "standard_deviation": {"r²SCAN": 0.54}, "least": {"r²SCAN": -1.0}, "most": {"r²SCAN": 1.0}}}